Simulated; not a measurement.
{"subject": "4H-SiC with Ti on 1.56% of the C sites (7.6×10²⁰ cm⁻³)", "series": ["Dopants on 1.56% of the C sites of 4H-SiC (7.6×10²⁰ cm⁻³)", "Ti on C in 4H-SiC"], "host": {"name": "4H-SiC", "space_group": "P6_3mc", "conventional_vectors_ang": {"a": [1.539, -2.665, 0.0], "b": [-3.078, 0.0, 0.0], "c": [0.0, 0.0, -10.077]}, "about": "Its lattice was relaxed beforehand in our DFT code, with r²SCAN.", "conduction_edge_at": "M", "valence_edge_at": "Γ"}, "cell": {"about": "One neutral dopant in a periodic cell with the undoped lattice, so the dopants form an ordered array, all of them substitutional, with no pairs, clusters or compensating defects. It doesn't show whether so much can be dissolved, or how much of it would be active in a real sample. In particular, one neutral dopant can't form a negative DX centre by taking another's electron.", "formula": "Si64C63Ti", "nearest_dopants_apart_ang": 10.1, "vectors_ang": [[0.0, 0.0, 10.077], [12.311, 0.0, 0.0], [-6.156, 10.662, 0.0]]}, "structure": {"method": "r²SCAN in VASP 6.6.1 (our patched build), on a k-mesh of 3×3×3, through Γ, with our own optimiser. PBEsol first relaxed 7 starts with no symmetry in a cell of 72 atoms: the dopant on each of the 2 distinct sites, and on the best one or two, with its neighbours moved out or in, with a bond broken in either of two ways, and shaken. r²SCAN then relaxed the lowest few there, each with the symmetry that it nearly had, and the best once more with no symmetry and a bond stretched. The lowest, and up to three others that might be lower at this concentration, were then relaxed in this cell. A form with less symmetry is taken only if it's lower by about 0.03 eV. In r²SCAN, a dopant whose valence differs from the replaced atom's began with a moment, and unless one is given lost it, or was lower without it. A hybrid's own relaxation, which wasn't run, might trap a carrier that this leaves free.", "site": "C 2a, beside 4 Si (quasi-cubic)", "point_group": "m", "keeps_the_site's_symmetry": false, "dopant's_move_ang": 1.05, "bonds_ang": ["Si 2.235", "Si 2.237", "Si 2.237", "C 2.325", "C 2.325", "C 2.326", "Si 2.663"], "the_replaced_atom's_bonds_ang": ["Si 1.886", "Si 1.886", "Si 1.886", "Si 1.889"], "atoms_near_the_dopant_ang": ["Ti 0.000 0.000 0.000", "Si 0.000 1.178 -1.899", "Si -1.901 0.055 1.178", "Si 1.901 0.055 1.178", "C 1.571 -1.676 0.357", "C -1.571 -1.676 0.357", "C 0.000 -0.761 -2.198", "Si 0.000 2.519 0.864", "Si 0.000 -2.568 1.007", "Si 1.563 -1.666 -1.566", "Si -1.563 -1.666 -1.566", "C 3.200 1.021 0.314", "C -3.200 1.021 0.314", "C -1.594 0.079 2.987", "C 1.594 0.079 2.987", "C -1.619 1.944 -2.280", "C 1.619 1.944 -2.280", "Si 0.000 0.989 3.470", "Si 3.092 1.006 -1.567", "Si -3.092 1.006 -1.567", "C 0.000 -2.554 2.890", "C 3.091 -0.774 -2.177", "C -3.091 -0.774 -2.177", "C 0.000 2.735 2.822", "C -1.539 3.613 0.313", "C 1.539 3.613 0.313", "Si 3.094 -2.570 0.973", "Si -3.094 -2.570 0.973", "Si 0.000 -0.776 -4.074"]}, "lattice_strain": {"method": "r²SCAN in VASP 6.6.1 (our patched build): the doped cell's stress, less the undoped cell's and corrected for the plane waves' cutoff and the forces left on its atoms, over the host's stiffness. This is the strain that would free the cell, to first order, averaged over the dopant's orientations. It includes the free carriers' own effect. The bands below are at the undoped lattice, and the gap's further change is the undoped host's under this strain, in r²SCAN.", "known_error": "Against measured lattices, for 17 dopants in Si, Ge, diamond, GaAs, GaSb and two oxides, the median error in the strain over the dopants' density was 0.25 Å³, or 9%, with every sign right, which passed our check. In those oxides, Nb's in SrTiO₃ was 1% too large, and Sn's in In₂O₃ 37% too small. It has no layered host.", "mean_linear_strain_percent": 0.348, "by_axis_percent": {"across c": 0.253, "along c": 0.537}, "linear_strain_over_the_dopants'_density_ang3": 4.6, "gap's_further_change_eV": -0.023}, "bands": {"method": "Each method is a self-consistent run in VASP 6.6.1 (our patched build) on the structure above, with a Gaussian smearing of 0.08 eV and no spin–orbit coupling. Our own script unfolds its orbitals by projecting them on the host's Bloch states. A doped cell's band edge is where most of the weight of the host's edge state has gone, so the dopant's own states may lie in the gap beyond it. Where the dopant splits degenerate states, an edge or valley is the mean of those that fold onto one k-point of the cell. Changes are from the same cell with no dopant, and an edge's own shift is against the mean potential at the cores of the host's atoms beyond the dopant's neighbours. A share on an atom is that of the weight within all the atoms' spheres. Carriers count as free where over half of their orbital (or 35%, if that gives a whole number of them) lies on the host's few states nearest the edge, or nearly all on its nearest dozen, and the edge itself holds some. Two filled orbitals that share one such state evenly count as one. The plane waves reach 430 eV, with the PAW files C_GW, Si_GW and Ti_sv. Levels are from the doped cell's valence edge, and their ranges are over the k-points that were run. The dopant's own are the states with over a quarter of their weight on it, within the energies that were looked at.", "known_error": "For 11 isovalent dopants in tetrahedral hosts and In₂O₃, HSE06's change of gap, with the lattice free, always had the measured sign, and a median error of 0.02 eV, or 18% (15 to 34% in the meta-GGAs). It missed our check on the differences between one host's dopants. In our tests on F in ZnO and Al in Si, a cutoff of 620 eV with finer grids moved the meta-GGAs' change of gap, Fermi level and mass by at most 1%. For Al in 54 atoms of Si, a finer k-mesh moved HSE06's by 3%, 1% and under 1%. The array's shape matters. For 147 dopants in two shapes of cell, scaled to one concentration, r²SCAN's change of gap differed by a median of 0.012 eV (28% of it), and for one in ten by over 0.04 eV, or more than its own size.", "HSE06, a screened hybrid": {"k_mesh": "2×2×2, shifted off Γ", "spin": "It was run without spin.", "outcome": "It gives no free carriers.", "undoped_gap_eV": 3.136, "gap_change_eV": 0.157, "conduction_edge": {"shift_eV": 0.068, "weight_kept_percent": 75, "on_the_dopant_percent": 9.5, "split_between": [{"shift_eV": -0.037, "weight_percent": 56}, {"shift_eV": 0.372, "weight_percent": 19}]}, "valence_edge": {"shift_eV": -0.089, "weight_kept_percent": 86, "on_the_dopant_percent": 1.4}, "gap_between_the_cell's_filled_and_empty_bands_at_the_k_points_run_eV": 1.305, "impurity_bands_in_the_gap": [{"mean_eV": 1.11, "filled_percent": 100, "on_the_dopant_percent": 45, "on_its_neighbours_percent": 23, "can_hold_electrons": 4}, {"mean_eV": 1.83, "filled_percent": 100, "on_the_dopant_percent": 48, "on_its_neighbours_percent": 23, "can_hold_electrons": 2}], "dopant's_own_levels": [{"shell": "d", "lies": "in the gap", "mean_eV": 1.11, "filled_percent": 100, "on_the_dopant_percent": 45}, {"shell": "d", "lies": "in the gap", "mean_eV": 1.83, "filled_percent": 100, "on_the_dopant_percent": 48}, {"shell": "d", "lies": "in the conduction band", "mean_eV": 3.53, "filled_percent": 0, "on_the_dopant_percent": 40}], "energies_looked_at_eV": [-1.2, 6.8], "notes": ["The cell's own gap is narrower than that between these edges, since other states lie between them."]}, "r²SCAN, a meta-GGA": {"k_mesh": "4×4×4, shifted off Γ", "spin": "It was run without spin.", "outcome": "It gives no free carriers.", "undoped_gap_eV": 2.605, "gap_change_eV": 0.151, "conduction_edge": {"shift_eV": 0.067, "weight_kept_percent": 70, "on_the_dopant_percent": 16.0, "split_between": [{"shift_eV": -0.047, "weight_percent": 51}, {"shift_eV": 0.052, "weight_percent": 8}, {"shift_eV": 0.371, "weight_percent": 19}]}, "valence_edge": {"shift_eV": -0.084, "weight_kept_percent": 86, "on_the_dopant_percent": 1.4}, "gap_between_the_cell's_filled_and_empty_bands_at_the_k_points_run_eV": 0.803, "impurity_bands_in_the_gap": [{"mean_eV": 1.06, "range_eV": [0.92, 1.2], "filled_percent": 100, "on_the_dopant_percent": 45, "on_its_neighbours_percent": 23, "can_hold_electrons": 4}, {"mean_eV": 1.75, "range_eV": [1.64, 1.82], "filled_percent": 100, "on_the_dopant_percent": 48, "on_its_neighbours_percent": 23, "can_hold_electrons": 2}], "dopant's_own_levels": [{"shell": "d", "lies": "in the gap", "mean_eV": 1.06, "range_eV": [0.92, 1.2], "filled_percent": 100, "on_the_dopant_percent": 45}, {"shell": "d", "lies": "in the gap", "mean_eV": 1.75, "range_eV": [1.64, 1.82], "filled_percent": 100, "on_the_dopant_percent": 48}, {"shell": "d", "lies": "in the conduction band", "mean_eV": 2.84, "range_eV": [2.66, 3.36], "filled_percent": 0, "on_the_dopant_percent": 49}], "energies_looked_at_eV": [-1.1, 6.2], "notes": ["The cell's own gap is narrower than that between these edges, since other states lie between them."]}, "TASK, a meta-GGA made for band gaps": {"k_mesh": "4×4×4, shifted off Γ", "spin": "It was run without spin.", "outcome": "It gives no free carriers.", "undoped_gap_eV": 2.955, "gap_change_eV": 0.152, "conduction_edge": {"shift_eV": 0.066, "weight_kept_percent": 71, "on_the_dopant_percent": 17.0, "split_between": [{"shift_eV": -0.049, "weight_percent": 52}, {"shift_eV": 0.081, "weight_percent": 8}, {"shift_eV": 0.377, "weight_percent": 19}]}, "valence_edge": {"shift_eV": -0.086, "weight_kept_percent": 87, "on_the_dopant_percent": 1.3}, "gap_between_the_cell's_filled_and_empty_bands_at_the_k_points_run_eV": 0.969, "impurity_bands_in_the_gap": [{"mean_eV": 1.14, "range_eV": [1.0, 1.29], "filled_percent": 100, "on_the_dopant_percent": 45, "on_its_neighbours_percent": 23, "can_hold_electrons": 4}, {"mean_eV": 1.93, "range_eV": [1.82, 2.01], "filled_percent": 100, "on_the_dopant_percent": 49, "on_its_neighbours_percent": 23, "can_hold_electrons": 2}], "dopant's_own_levels": [{"shell": "d", "lies": "in the gap", "mean_eV": 1.14, "range_eV": [1.0, 1.29], "filled_percent": 100, "on_the_dopant_percent": 45}, {"shell": "d", "lies": "in the gap", "mean_eV": 1.93, "range_eV": [1.82, 2.01], "filled_percent": 100, "on_the_dopant_percent": 49}, {"shell": "d", "lies": "in the conduction band", "mean_eV": 3.2, "range_eV": [3.01, 3.77], "filled_percent": 0, "on_the_dopant_percent": 49}], "energies_looked_at_eV": [-1.2, 6.6], "notes": ["The cell's own gap is narrower than that between these edges, since other states lie between them."]}, "LAK, a meta-GGA made for gaps and bonding": {"k_mesh": "4×4×4, shifted off Γ", "spin": "It was run without spin.", "outcome": "It gives no free carriers.", "undoped_gap_eV": 3.008, "gap_change_eV": 0.129, "conduction_edge": {"shift_eV": 0.047, "weight_kept_percent": 66, "on_the_dopant_percent": 22.0, "split_between": [{"shift_eV": -0.106, "weight_percent": 19}, {"shift_eV": -0.058, "weight_percent": 26}, {"shift_eV": 0.027, "weight_percent": 11}, {"shift_eV": 0.319, "weight_percent": 21}]}, "valence_edge": {"shift_eV": -0.081, "weight_kept_percent": 87, "on_the_dopant_percent": 1.3}, "gap_between_the_cell's_filled_and_empty_bands_at_the_k_points_run_eV": 1.005, "impurity_bands_in_the_gap": [{"mean_eV": 1.13, "range_eV": [1.0, 1.27], "filled_percent": 100, "on_the_dopant_percent": 45, "on_its_neighbours_percent": 24, "can_hold_electrons": 4}, {"mean_eV": 1.91, "range_eV": [1.8, 1.98], "filled_percent": 100, "on_the_dopant_percent": 48, "on_its_neighbours_percent": 24, "can_hold_electrons": 2}, {"mean_eV": 3.07, "range_eV": [2.98, 3.12], "filled_percent": 0, "on_the_dopant_percent": 51, "on_its_neighbours_percent": 8, "can_hold_electrons": 2}], "dopant's_own_levels": [{"shell": "d", "lies": "in the gap", "mean_eV": 1.13, "range_eV": [1.0, 1.27], "filled_percent": 100, "on_the_dopant_percent": 45}, {"shell": "d", "lies": "in the gap", "mean_eV": 1.91, "range_eV": [1.8, 1.98], "filled_percent": 100, "on_the_dopant_percent": 48}, {"shell": "d", "lies": "in the conduction band", "mean_eV": 3.14, "range_eV": [3.0, 3.71], "filled_percent": 0, "on_the_dopant_percent": 51}], "energies_looked_at_eV": [-1.2, 6.5], "notes": ["The cell's own gap is narrower than that between these edges, since other states lie between them."]}}, "run_times": ["PBEsol relaxation of a doped cell in VASP, 7 runs (72 atoms): 464 to 814 s each on 8 vCPUs (AMD EPYC, Intel Xeon).", "r²SCAN relaxation of a doped cell in VASP, 3 runs (72 atoms): 475 to 904 s each on 16 vCPUs (AMD EPYC, Intel Xeon).", "r²SCAN relaxation of a doped cell in VASP, 2 runs (72 to 128 atoms): 1,175 to 1,223 s each on 32 vCPUs (AMD EPYC).", "r²SCAN stress of the doped cell in VASP (128 atoms): 1,549 s on 32 vCPUs (AMD EPYC).", "r²SCAN stress of the undoped cell in VASP (128 atoms): 677 s on 32 vCPUs (AMD EPYC).", "r²SCAN bands of the doped cell in VASP (128 atoms): 1,836 s on 32 vCPUs (AMD EPYC).", "r²SCAN bands of the undoped cell in VASP (128 atoms): 882 s on 32 vCPUs (AMD EPYC).", "TASK bands of the doped cell in VASP (128 atoms): 1,985 s on 32 vCPUs (AMD EPYC).", "TASK bands of the undoped cell in VASP (128 atoms): 765 s on 32 vCPUs (AMD EPYC).", "LAK bands of the doped cell in VASP (128 atoms): 1,256 s on 32 vCPUs (Intel Xeon).", "LAK bands of the undoped cell in VASP (128 atoms): 744 s on 32 vCPUs (Intel Xeon).", "HSE06 bands of the doped cell in VASP (128 atoms): 9,445 s on 32 vCPUs (AMD EPYC).", "HSE06 bands of the undoped cell in VASP (128 atoms): 5,577 s on 32 vCPUs (AMD EPYC)."]}